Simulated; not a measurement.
{"formula": "MnHf2S4", "space_group": "C2/m", "property": "relaxed structure and formation energy", "method": {"name": "r²SCAN", "program": "dft", "known_error": "On magnetic metals in our tests, it missed measured formation enthalpies by 0.08 eV per atom and volumes by 2% on average. Its competing phases and elements may have used any of our builds. Put on one zero, their energies agreed within 0.13 meV per atom in nine of ten, but about one magnetic run in fifty ended in another state."}, "notes": ["A learned potential took the relaxation's first steps, and DFT finished it. No distortion of lower symmetry was looked for, except any that an order of spins or orbitals brings, so the crystal may be unstable against one.", "The values with spin–orbit coupling rest on a further run, with no atom moved and the spins started along c. All the others leave it out.", "The hull is built from a list of measured and predicted phases of these elements, in the same method. Most of those were relaxed by a learned potential and then loosely by DFT, which in a few left the potential's cell as it was.", "In our tests the cohesive energies of 22 transition metals missed by 0.4 eV per atom on average, and a compound carries its elements' errors in proportion.", "The states at the Fermi level are averaged over about 0.1 eV.", "A label such as S1 counts that element's sites, in the structure's order.", "Our list of phases has no other structure of this formula, so none was compared.", "Without a U, r²SCAN can turn an insulating sulfide or selenide with moments into a metal, as r²SCAN did GaV₄S₈ in our tests, though most such metals had no gap in HSE06 either.", "r²SCAN can give a metal moments that are too large, or that the real one lacks, and can choose the wrong order."], "structure": {"cell": {"a": 13.579, "b": 3.58, "c": 6.192, "beta": 116.7}, "sites": [["Mn", "2a", 0, 0, 0], ["Hf", "4i", 0.2544, 0, 0.2454], ["S", "4i", 0.1218, 0, 0.7931], ["S", "4i", 0.3734, 0, 0.7084]], "relaxed_in": "r²SCAN", "before_relaxation": {"source": "a calculated one from the Alexandria database", "space_group": "C2/m", "cell": {"a": 13.503, "b": 3.562, "c": 6.175, "beta": 116.54}, "sites": [["Mn", "2a", 0, 0, 0], ["Hf", "4i", 0.2535, 0, 0.2466], ["S", "4i", 0.1208, 0, 0.7928], ["S", "4i", 0.3765, 0, 0.7096]]}}, "values": {"formation_energy_eV_per_atom": -1.562, "energy_above_hull_meV_per_atom": 19, "cohesive_energy_eV_per_atom": 5.53, "band_gap_eV": 0.0, "states_at_fermi_level_per_eV_per_atom": 0.27, "unenhanced_sommerfeld_coefficient_mJ_per_K2_per_mol_of_atoms": 0.64, "density_g_per_cm3": 6.67, "volume_Å3_per_atom": 19.21, "magnetic_order": "antiferromagnetic", "kind_of_order_is_decided_in_this_method": true, "net_moment_μB_per_formula_unit": 0.0, "formation_energy_with_spin_orbit_eV_per_atom": -1.558, "band_gap_with_spin_orbit_eV": 0.0, "states_at_fermi_level_with_spin_orbit_per_eV_per_atom": 0.27, "dimensions_of_bonding": 3, "is_polar": false, "nearest_neighbours_Å": {"Mn–S": 2.51, "Hf–S": 2.54}, "neighbours": {"Mn": "6 S (2 at 2.51 and 4 at 2.58 Å) and 2 Hf at 3.09 Å [MnS₆ octahedron]", "Hf": "6 S at 2.54 to 2.60 Å and 1 Mn at 3.09 Å [HfS₆ octahedron, angles 87 to 94°]", "S1": "1 Mn at 2.51 Å and 3 Hf (2 at 2.54 and 1 at 2.56 Å)", "S2": "2 Mn at 2.58 Å and 3 Hf (1 at 2.58 and 2 at 2.60 Å)"}, "shortest_distances_of_other_pairs_Å": {"Hf–Hf": 3.48, "Mn–Mn": 3.58}, "lowest_mixture_of_other_formulas": [{"formula": "Hf5S8", "space_group": "R-3m", "share_of_atoms": 0.619, "formation_energy_eV_per_atom": -1.776, "structure_is_by_analogy": true}, {"formula": "MnS", "space_group": "F-43m", "share_of_atoms": 0.286, "formation_energy_eV_per_atom": -1.12, "structure_is_from": "the Materials Project"}, {"formula": "HfS", "space_group": "P-6m2", "share_of_atoms": 0.095, "formation_energy_eV_per_atom": -1.689, "structure_is_from": "the Materials Project"}], "energy_above_that_mixture_meV_per_atom": 19}, "notes_on_the_results": {"notes": ["Through its 6 S, Mn shares faces with 2 Hf, edges with 2 Mn, and corners with 12 Hf. Through its 6 S, Hf shares a face with 1 Mn, edges with 6 Hf, and corners with 6 Mn.", "The formation energy is relative to antiferromagnetic δ-Mn (lower in r²SCAN than its usual form), hcp Hf and orthorhombic S₈.", "The MnS in the mixture lies 45 meV per atom below its usual form, which is in space group Fm-3m (COD 9008675).", "Its electrons could fill whole bands, but these overlap the next by at least 0.81 eV."]}, "run_times": {"relaxation_and_ground_state": ["The learned potential PET-OMat, first guess at the structure, which DFT may not use (7 atoms): 8 s on 4 vCPUs (AMD EPYC).", "r²SCAN single point, 5 runs (7 atoms, spin-polarised): from 9 s (64 k-points) to 21 s (288 k-points, light settings) on 4 vCPUs (AMD EPYC), summing to 87 s.", "r²SCAN single point, 12 runs (spin-polarised): from 9 s (14 atoms, 144 k-points, light settings) to 88 s (28 atoms, 72 k-points, light settings) on 16 vCPUs, summing to 4.7 min.", "r²SCAN relaxation, 2 runs (spin-polarised): 16 s (7 atoms, 288 k-points, 6 steps) and 32 s (14 atoms, 384 k-points, 4 steps) on 16 vCPUs.", "r²SCAN single point with band energies (14 atoms, 384 k-points, bands at 225 k-points, spin-polarised): 48 s on 16 vCPUs (AMD EPYC).", "r²SCAN single point with density of states (14 atoms, 100 k-points, 800-point k-mesh for the density of states, spin-polarised): 25 s on 16 vCPUs (AMD EPYC).", "r²SCAN+SOC single point with density of states (14 atoms, 100 k-points, 800-point k-mesh for the density of states): 1.8 min on 16 vCPUs (AMD EPYC).", "Together these used 2.4 vCPU-hours."]}}